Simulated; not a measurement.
{"material": "amorphous SiO₂/largely crystalline HfO₂ with an oxide layer of 75% Ti and 25% Mo", "family": "dipole layers between amorphous silica and largely crystalline hafnia", "design": {"dopant": "Ti", "codopant": "Mo", "share": 25}, "added_cations_1e14_per_cm2": {"Mo": 1.81, "Ti": 5.44}, "method": "Learned potentials made this structure. NEP89 quenched the two films, and PET-MAD relaxed them, and then, with every mass set to 25 u, melted the middle of the stack at 5000 K, held it at 3200 K for 4.5 ps, cooled it to 1400 K in 9 ps and then to 100 K, and relaxed it. r²SCAN at 500 eV (PAW, Γ point, dipole correction) then relaxed it for up to 12 steps, towards 0.12 eV/Å. Atoms tagged 0 stayed where the potentials put them, and those tagged 2 moved as one body. The undoped stacks' and crystalline oxides' values were calculated beforehand in the DFT code, with the same PAW files. A threshold shift is the vacuum step of a blank, which is the same stack with a layer of HfO₂, less this stack's.", "check_against_measurements": "This method missed its check: for six elements, differences between mean shifts were 0.32 V off, where 0.25 was allowed and predicting no change gives 0.44. That supports a large change's direction, and not its size. The other quantities are unchecked. No measured shift was compared for Mo. Measured with Ti alone, in other stacks: about +0.25 V for 1 nm of its oxide (Maeng et al., Applied Physics Letters 96, 082905, 2010).", "limits": "There is no silicon channel, gate metal or fixed charge, and the layer was put at the interface by hand. The potentials have no explicit long-range electrostatics. PET-MAD's energies favour large dipoles more than r²SCAN's do, so it probably exaggerates differences between layers. The slab's free faces can set its gap. The melt's height is fixed by an assumed volume for each oxide, which the added thickness mostly repeats.", "note": "This is one small glass. Its step scatters from glass to glass by 0.6 to 1.2 V, depending on the layer, so only the mean of many is a prediction. A state's shares are as the DFT code divides it among the atoms, and another division would give other shares.", "zero_of_the_shifts": "The blank only adds HfO₂ to HfO₂, which should shift nothing, yet its vacuum step lies 0.26 ± 0.05 V from that of the stack with no layer, for an unknown cause. So the zero of these shifts is unsure by about that much, and those from the blank were mostly more negative than the measured ones. This layer's mean shift is negative from the blank and positive from the stack with no layer, so the calculation doesn't show which way it moves a threshold.", "threshold_shift_of_all_cells_V": {"mean": -0.128, "standard_error": 0.061, "cells": 125, "mean_from_the_stack_with_no_layer": 0.131}, "r2SCAN": {"vacuum_step_hafnia_less_silica_eV": -2.092, "slab_gap_eV": 2.854, "highest_filled_state_shares": {"O": 0.96, "Si": 0.03, "Hf": 0.0, "Ti": 0.01, "Mo": 0.0}, "lowest_empty_state_shares": {"O": 0.35, "Si": 0.01, "Hf": 0.01, "Ti": 0.24, "Mo": 0.39}, "threshold_shift_V": 0.093, "largest_force_left_eV_per_angstrom": 0.065, "dopants": {"Mo": {"effective_coordination_number": 3.73, "oxygen_bond_angstrom": 1.773, "share_of_its_oxygens_on_Si": 0.25, "share_of_its_oxygens_on_Hf": 0.25}, "Ti": {"effective_coordination_number": 4.4, "oxygen_bond_angstrom": 1.873, "share_of_its_oxygens_on_Si": 0.11, "share_of_its_oxygens_on_Hf": 0.47}}, "Si_O_Si_bridges": 46, "oxygens_on_one_Si": 4, "O_O_bonds": 0}, "HSE06_on_that_structure": {"vacuum_step_hafnia_less_silica_eV": -2.211, "slab_gap_eV": 3.993}, "structure_from_the_learned_potentials": {"cell_angstrom": [10.5, 10.5, 29.0], "elements": "O O O O Si O O Si O O O Si O O Si O O Si O O O O O O O O O O Si O Si O Si O O Si O Si O O O O Si O Si O O Si O O Si Si Si O O Si O O O O O Si Si O Si Si O Si Si Si O O O O O O O O O O O Hf Hf O Hf Hf O O O O O O O O O O O O O Hf O Hf O Hf O O O Hf O O O O Hf O O O O O Hf O Hf O Hf Hf Hf Hf Hf Hf Hf Hf O O O Hf Hf O O Hf O O O Hf O Hf Ti Ti O O O O O O O Ti O O Ti O O Mo O Ti O O O Ti O O Mo O", "tags": "10111101010011110011001101001001100010001001010101010111000000010100100111211111222121211122212122222212121112221111221211211111212212222222111211111111111111111111111111", "positions_angstrom": [[0.992, 1.554, 9.989], [8.316, 8.392, 5.252], [3.019, 5.971, 12.041], [0.704, 0.267, 12.53], [1.058, 1.628, 11.627], [8.786, 4.921, 11.824], [6.318, 6.711, 5.074], [4.097, 2.158, 11.434], [1.421, 1.264, 5.327], [6.398, 0.613, 9.966], [6.534, 1.057, 5.752], [5.37, 5.598, 5.765], [4.066, 9.598, 9.942], [4.211, 5.436, 9.63], [7.693, 8.853, 11.346], [10.421, 2.741, 11.978], [9.181, 1.003, 5.394], [1.27, 0.757, 8.624], [9.774, 8.885, 14.318], [7.833, 10.392, 11.939], [0.269, 9.429, 5.528], [5.67, 9.144, 5.56], [9.33, 6.276, 9.743], [3.139, 7.55, 8.588], [2.613, 5.385, 7.368], [4.273, 3.727, 11.548], [7.86, 4.992, 7.93], [8.038, 2.604, 7.11], [4.29, 5.294, 11.268], [3.978, 0.631, 5.528], [2.709, 4.539, 5.984], [0.464, 6.304, 11.869], [2.724, 8.745, 9.594], [3.137, 3.019, 6.281], [5.168, 0.045, 7.826], [8.206, 8.943, 8.152], [1.505, 9.694, 9.095], [0.126, 0.5, 5.911], [1.202, 4.577, 5.392], [2.591, 0.856, 7.697], [2.6, 1.898, 12.046], [9.595, 8.329, 7.574], [6.825, 8.054, 5.835], [5.607, 5.861, 11.964], [2.78, 1.459, 6.196], [4.084, 1.677, 9.869], [8.992, 4.563, 5.59], [9.431, 6.345, 11.364], [10.44, 6.802, 5.6], [7.788, 2.451, 11.473], [10.389, 5.257, 6.073], [1.852, 7.069, 12.104], [3.793, 6.082, 8.209], [8.797, 7.746, 11.855], [9.382, 3.62, 9.692], [6.866, 1.115, 11.445], [3.939, 5.173, 5.096], [8.042, 10.459, 7.587], [7.034, 8.044, 7.464], [0.086, 0.824, 7.523], [4.993, 6.322, 7.166], [9.786, 8.22, 5.958], [7.77, 4.099, 6.58], [7.998, 8.904, 9.739], [9.235, 4.966, 8.799], [4.913, 0.352, 9.372], [6.305, 4.276, 5.922], [5.329, 0.082, 6.203], [9.076, 3.414, 11.289], [7.97, 1.132, 6.475], [10.423, 5.112, 7.707], [2.158, 8.175, 10.991], [1.315, 10.289, 15.636], [1.956, 3.279, 19.911], [5.766, 7.026, 23.872], [7.808, 5.265, 18.395], [4.671, 3.604, 20.01], [7.171, 3.513, 20.008], [7.182, 10.484, 20.009], [4.692, 0.019, 20.33], [8.529, 1.774, 22.11], [1.809, 8.771, 23.499], [4.395, 0.022, 22.399], [3.57, 4.152, 16.5], [9.643, 3.524, 22.399], [6.163, 5.335, 19.746], [5.807, 5.269, 21.916], [4.773, 8.836, 18.333], [7.291, 7.013, 20.084], [2.684, 5.189, 18.647], [8.208, 7.02, 23.925], [2.956, 0.022, 23.923], [3.28, 5.272, 22.111], [4.72, 1.622, 18.292], [0.516, 7.024, 23.871], [0.267, 5.778, 18.014], [5.766, 3.522, 23.874], [0.559, 8.77, 21.914], [2.957, 3.522, 23.927], [1.808, 5.272, 23.499], [8.208, 0.021, 23.923], [7.061, 8.771, 23.5], [4.728, 7.001, 20.275], [1.809, 1.77, 23.499], [2.017, 7.064, 20.105], [0.557, 5.272, 21.912], [9.884, 0.064, 20.237], [0.856, 8.739, 19.817], [5.178, 5.942, 17.979], [3.28, 1.773, 22.11], [8.531, 8.771, 22.11], [8.528, 5.273, 22.109], [8.789, 7.065, 18.545], [9.109, 4.014, 16.613], [0.169, 1.969, 14.991], [9.981, 6.947, 20.245], [8.208, 3.523, 23.926], [5.807, 1.764, 21.917], [3.475, 7.164, 18.592], [0.556, 1.763, 21.915], [3.38, 3.236, 18.41], [7.516, 8.674, 18.265], [7.06, 1.77, 23.501], [6.144, 8.708, 19.824], [3.505, 10.408, 18.737], [1.015, 5.278, 19.842], [0.808, 1.641, 19.82], [8.641, 3.417, 18.512], [4.394, 3.523, 22.403], [6.106, 1.765, 19.781], [2.957, 7.022, 23.924], [5.808, 8.77, 21.916], [0.897, 5.253, 15.141], [9.645, 0.023, 22.397], [7.06, 5.272, 23.501], [3.28, 8.772, 22.109], [0.516, 3.524, 23.868], [4.395, 7.024, 22.4], [5.767, 0.023, 23.872], [0.516, 0.022, 23.871], [7.577, 1.731, 18.273], [8.622, 10.401, 18.522], [8.605, 7.024, 16.349], [9.645, 7.023, 22.397], [0.851, 1.541, 16.6], [7.951, 5.274, 15.414], [1.689, 7.954, 13.502], [6.958, 8.807, 14.635], [5.403, 1.448, 12.153], [2.24, 1.413, 18.023], [10.019, 8.787, 18.342], [1.192, 3.346, 16.874], [6.282, 8.362, 11.938], [10.285, 3.754, 15.186], [9.96, 3.516, 20.065], [2.977, 6.663, 16.609], [4.736, 5.573, 16.151], [8.87, 4.195, 14.227], [4.882, 6.644, 14.652], [1.487, 9.762, 13.914], [10.128, 1.499, 18.049], [1.725, 5.303, 16.727], [8.631, 10.213, 16.414], [6.334, 4.679, 15.852], [1.984, 0.021, 20.155], [6.07, 7.05, 13.287], [2.27, 8.831, 18.312], [3.072, 10.221, 13.69], [8.472, 8.721, 15.446], [7.555, 6.36, 13.996]]}, "structure_after_r2SCAN": {"cell_angstrom": [10.5, 10.5, 29.0], "elements": "O O O O Si O O Si O O O Si O O Si O O Si O O O O O O O O O O Si O Si O Si O O Si O Si O O O O Si O Si O O Si O O Si Si Si O O Si O O O O O Si Si O Si Si O Si Si Si O O O O O O O O O O O Hf Hf O Hf Hf O O O O O O O O O O O O O Hf O Hf O Hf O O O Hf O O O O Hf O O O O O Hf O Hf O Hf Hf Hf Hf Hf Hf Hf Hf O O O Hf Hf O O Hf O O O Hf O Hf Ti Ti O O O O O O O Ti O O Ti O O Mo O Ti O O O Ti O O Mo O", "tags": "10111101010011110011001101001001100010001001010101010111000000010100100111211111222121211122212122222212121112221111221211211111212212222222111211111111111111111111111111", "positions_angstrom": [[1.033, 1.585, 9.972], [8.316, 8.392, 5.252], [3.078, 5.908, 11.977], [0.793, 0.213, 12.432], [1.109, 1.623, 11.6], [8.829, 4.911, 11.793], [6.318, 6.711, 5.074], [4.15, 2.145, 11.436], [1.421, 1.264, 5.327], [6.421, 0.593, 9.971], [6.534, 1.057, 5.752], [5.37, 5.598, 5.765], [4.079, 9.6, 9.952], [4.243, 5.384, 9.591], [7.731, 8.853, 11.333], [10.465, 2.727, 11.972], [9.181, 1.003, 5.394], [1.27, 0.757, 8.624], [9.957, 8.751, 14.165], [7.869, 10.381, 11.945], [0.269, 9.429, 5.528], [5.67, 9.144, 5.56], [9.335, 6.284, 9.726], [3.149, 7.542, 8.612], [2.613, 5.385, 7.368], [4.381, 3.704, 11.554], [7.86, 4.992, 7.93], [8.038, 2.604, 7.11], [4.363, 5.257, 11.213], [3.978, 0.631, 5.528], [2.709, 4.539, 5.984], [0.505, 6.285, 11.826], [2.737, 8.75, 9.601], [3.137, 3.019, 6.281], [5.168, 0.045, 7.826], [8.206, 8.943, 8.152], [1.513, 9.7, 9.12], [0.126, 0.5, 5.911], [1.202, 4.577, 5.392], [2.591, 0.856, 7.697], [2.639, 1.931, 12.042], [9.595, 8.329, 7.574], [6.825, 8.054, 5.835], [5.7, 5.848, 11.856], [2.78, 1.459, 6.196], [4.118, 1.674, 9.874], [8.992, 4.563, 5.59], [9.466, 6.337, 11.339], [10.44, 6.802, 5.6], [7.827, 2.435, 11.456], [10.389, 5.257, 6.073], [1.914, 7.001, 12.063], [3.793, 6.082, 8.209], [8.815, 7.728, 11.841], [9.403, 3.616, 9.682], [6.904, 1.1, 11.442], [3.939, 5.173, 5.096], [8.042, 10.459, 7.587], [7.034, 8.044, 7.464], [0.086, 0.824, 7.523], [4.993, 6.322, 7.166], [9.786, 8.22, 5.958], [7.77, 4.099, 6.58], [8.029, 8.911, 9.737], [9.235, 4.966, 8.799], [4.934, 0.344, 9.373], [6.305, 4.276, 5.922], [5.329, 0.082, 6.203], [9.114, 3.4, 11.278], [7.97, 1.132, 6.475], [10.423, 5.112, 7.707], [2.19, 8.168, 11.006], [1.543, 10.186, 15.462], [2.133, 3.087, 19.685], [5.948, 6.83, 23.653], [7.947, 5.076, 18.187], [4.846, 3.426, 19.77], [7.344, 3.324, 19.815], [7.346, 10.301, 19.808], [4.858, -0.176, 20.1], [8.711, 1.578, 21.891], [1.991, 8.575, 23.28], [4.577, -0.173, 22.18], [3.701, 3.979, 16.276], [9.825, 3.328, 22.18], [6.323, 5.148, 19.532], [5.989, 5.073, 21.697], [4.929, 8.643, 18.112], [7.455, 6.834, 19.87], [2.836, 5.001, 18.43], [8.39, 6.824, 23.706], [3.139, -0.174, 23.704], [3.462, 5.077, 21.892], [4.874, 1.441, 18.073], [0.698, 6.828, 23.652], [0.414, 5.582, 17.81], [5.948, 3.326, 23.655], [0.741, 8.574, 21.695], [3.139, 3.326, 23.708], [1.99, 5.076, 23.28], [8.39, -0.174, 23.704], [7.243, 8.575, 23.281], [4.897, 6.806, 20.052], [1.991, 1.574, 23.28], [2.187, 6.88, 19.892], [0.739, 5.077, 21.694], [10.066, -0.13, 20.027], [1.027, 8.553, 19.599], [5.33, 5.761, 17.752], [3.462, 1.578, 21.891], [8.713, 8.576, 21.891], [8.71, 5.077, 21.89], [8.945, 6.873, 18.348], [9.248, 3.86, 16.433], [0.198, 1.778, 14.835], [10.156, 6.749, 20.033], [8.39, 3.328, 23.707], [5.989, 1.568, 21.698], [3.622, 6.98, 18.373], [0.738, 1.567, 21.696], [3.536, 3.055, 18.168], [7.675, 8.5, 18.047], [7.242, 1.574, 23.282], [6.3, 8.526, 19.599], [3.664, 10.226, 18.502], [1.184, 5.088, 19.627], [0.991, 1.454, 19.612], [8.797, 3.228, 18.324], [4.576, 3.327, 22.184], [6.263, 1.583, 19.555], [3.139, 6.826, 23.705], [5.99, 8.574, 21.697], [1.006, 5.062, 14.921], [9.827, -0.173, 22.178], [7.242, 5.076, 23.282], [3.462, 8.576, 21.89], [0.699, 3.328, 23.65], [4.577, 6.828, 22.181], [5.949, -0.173, 23.653], [0.698, -0.174, 23.652], [7.726, 1.549, 18.066], [8.785, 10.222, 18.338], [8.774, 6.861, 16.17], [9.827, 6.827, 22.178], [0.968, 1.375, 16.41], [8.05, 5.103, 15.237], [1.838, 7.831, 13.494], [7.143, 8.706, 14.504], [5.445, 1.422, 12.162], [2.387, 1.236, 17.803], [10.174, 8.592, 18.142], [1.327, 3.167, 16.646], [6.306, 8.363, 11.892], [10.375, 3.574, 14.986], [10.129, 3.336, 19.865], [3.097, 6.483, 16.406], [4.87, 5.407, 15.946], [8.912, 3.988, 14.064], [5.005, 6.588, 14.529], [1.647, 9.662, 13.74], [10.271, 1.35, 17.88], [1.852, 5.125, 16.5], [8.86, 10.075, 16.244], [6.439, 4.47, 15.649], [2.166, -0.164, 19.936], [6.197, 6.999, 13.189], [2.421, 8.647, 18.091], [3.221, 10.114, 13.428], [8.665, 8.573, 15.298], [7.684, 6.253, 13.872]]}, "run_times": ["melt and quench of 2 cells with the learned potential PET-MAD, 64 runs (170 atoms): 2,052 to 5,872 s each on 4 vCPUs (AMD EPYC, Intel Xeon).", "r²SCAN relaxation, 127 runs (170 atoms): 117 to 719 s each on 16 vCPUs (AMD EPYC, Intel Xeon).", "HSE06 single point, 4 runs (170 atoms): 478 to 1,026 s each on 16 vCPUs (AMD EPYC, Intel Xeon)."]}